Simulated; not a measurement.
{"formula": "MgZnSeS", "space_group": "R3m", "property": "spin–orbit splittings at the band edges", "method": {"name": "r²SCAN with spin–orbit coupling", "program": "dft", "known_error": "In our tests on 11 semiconductors with no atom heavier than tellurium, r²SCAN's split-off energies were typically 5% under the measured ones (in Carrier and Wei, arXiv:cond-mat/0403409), while its gaps are usually too narrow, and its spin splittings have had only one test against measurement (Sakano et al., arXiv:1205.3005)."}, "notes": ["The bands, and so the gap, were made self-consistent with spin–orbit coupling, with no atom moved.", "The remaining notes are on the crystal's structure and ground state.", "The gap in r²SCAN is typically 20 to 30% too narrow, by our tests."], "values": {"r²SCAN_gap_without_the_coupling_eV": 2.53, "r²SCAN_gap_with_the_coupling_eV": 2.42, "valence_top_at": "Γ", "conduction_bottom_at": "Γ", "valence_split_off_energy_eV": 0.29, "valence_spin_splitting_meV": 0, "valence_spin_splitting_coefficient_α_eV_Å": "under 0.05", "conduction_spin_splitting_meV": 0, "conduction_spin_splitting_coefficient_α_eV_Å": 0.05}, "structure": {"cell": {"a": 4.01, "c": 19.619}, "sites": [["Mg", "3a", 0, 0, 0], ["Zn", "3a", 0, 0, 0.4922], ["Se", "3a", 0, 0, 0.8683], ["S", "3a", 0, 0, 0.373]], "relaxed_in": "r²SCAN", "starting_structure": "a calculated one from the Alexandria database"}, "ground_state": {"method": "r²SCAN", "program": "dft", "energy_above_hull_meV_per_atom": 26, "magnetic_order": "none"}, "notes_on_the_results": {"notes": ["Without the coupling, the valence edge at Γ has three levels within 294 meV. With it, the second pair of levels there lies 160 meV lower than the first, and the third 472 meV lower. That fits one threefold level which the crystal field has split, with a split-off energy of 293 meV, though the levels' orbitals weren't examined.", "Without the coupling, the conduction edge isn't a threefold level that lies clear of the other bands, so it gets no split-off energy.", "Spins at the valence edge: the band's two branches lie within 1 meV of each other. Near Γ they have no splitting that is linear in k, or one with a coefficient under 0.05 eV Å.", "Spins at the conduction edge: the band's two branches lie within 1 meV of each other. Near Γ they part by 2αk, with a linear coefficient α of 0.05 eV Å across [0 0 1] and next to nothing along it. The spins circle round the point at right angles to k, in Rashba's pattern. Their component along any one axis makes up at most 50% of their squared length, with each direction of k weighted by its splitting squared."]}, "run_times": {"this_property": ["r²SCAN+SOC single point with band energies (4 atoms, 108 k-points, with a search for the band edges): 14 s on 16 vCPUs (Intel Xeon)."]}}